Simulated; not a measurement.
{"material": "amorphous Ga₀.₆Ta₀.₄O₁.₉ on 4H-SiC", "family": "amorphous insulators on GaN and silicon carbide", "design": {"channel": "4H-SiC", "host": "Ga", "guest": "Ta", "share": 0.4, "nitrogen": 0}, "what": "one periodic stack of amorphous Ga₀.₆Ta₀.₄O₁.₉ and 4H-SiC(0001), with two interfaces", "formula": "Ga22Ta14C120H24O80Si120", "method": "Quenched from the melt with the learned potential PET-MAD, and partly relaxed in r²SCAN with the channel's inner planes held. The barriers use this stack's line-up, HSE06 edges for the channel, and dielectric-dependent PBE0 edges for the vibrating glass. The channel is two mirrored halves, whose backs are capped with hydrogen and face each other across a gap.", "check_against_measurements": {"summary": "Barriers for holes were compared with 18 photoemission values from three groups, mostly of simple oxides on GaN. A change of insulator within one group's values was 0.63 eV off, against 1.03 eV for predicting no change, but among the metal oxides alone it was hardly better than predicting no change. Barriers for electrons failed the same check (1.6 eV off, no better than no change), and oxynitrides, the interface's own dipole and the other properties are unchecked.", "properties": {"barrier for holes": {"bar": "missed, with an error in a change of 0.63 eV, where 0.5 was allowed and predicting no change gives 1.03", "least_change_taken_as_resolved": "0.65 eV"}}, "failed": {"barrier for electrons": "an error in a change of 1.63 eV, against a bar of 0.50 and 1.60 for predicting no change"}}, "known_limit": "Against 12 measured cases on GaN and SiC, ten of this method's conduction edges were within about 0.8 eV, as often high as low. MgO's was about 3 eV too low, and that of an oxide of Al and Ti 1.5 eV too high. So a change in the barrier for electrons between insulators was no better than predicting none.", "caveats": ["By our own rule, a cell is partly crystallised if its cations' strongest Bragg peak is over half a perfect crystal's. Glassy ones have 0.15 to 0.4 of it, and some lie between.", "The hybrid's gaps of these glasses can miss those of real films by about 2 eV either way. Silica's is 9.9 eV against a measured 8.9 (Afanas'ev and Stesmans, 2000), and MgO's barriers on GaN are 2.3 eV for holes and 0.1 for electrons, against a measured 1.2 and 2.8 (Supardan and colleagues, 2019)."], "quench_ps": 13.8, "partly_crystallised": false, "strongest_bragg_peak_of_the_cations": 0.364, "barriers_ev": {"electrons": 0.54, "holes": 2.213}, "r2scan_gap_at_one_k_point_ev": 2.315, "largest_force_left_ev_angstrom": 0.096, "structure_from_learned_potential": {"lattice_angstrom": [[9.228, 5.328, 0.0], [-9.228, 5.328, 0.0], [0.0, 0.0, 45.438]], "sites_fractional": [["Si", 0.0005, 0.5021, 0.6035], ["Si", 0.1616, 0.835, 0.6027], ["Si", 0.9958, 0.999, 0.6025], ["Si", 0.1599, 0.3321, 0.6009], ["Si", 0.3309, 0.6694, 0.603], ["Si", 0.3305, 0.1682, 0.6027], ["Si", 0.4894, 0.4934, 0.6048], ["Si", 0.6584, 0.8332, 0.6033], ["Si", 0.4956, 0.0013, 0.6018], ["Si", 0.6679, 0.332, 0.6036], ["Si", 0.828, 0.6668, 0.6034], ["Si", 0.8297, 0.1674, 0.603], ["C", 0.165, 0.669, 0.5894], ["C", 0.3296, 0.0016, 0.589], ["C", 0.1634, 0.1654, 0.5888], ["C", 0.3291, 0.501, 0.5892], ["C", 0.4955, 0.8344, 0.5887], ["C", 0.4995, 0.3331, 0.5901], ["C", 0.659, 0.6642, 0.5909], ["C", 0.8289, 0.9991, 0.5899], ["C", 0.6636, 0.1655, 0.5887], ["C", 0.8322, 0.5017, 0.5903], ["C", 0.9944, 0.8321, 0.589], ["C", 0.9947, 0.3335, 0.5887], ["Si", 0.1664, 0.667, 0.5478], ["Si", 0.3328, 0.0005, 0.5475], ["Si", 0.1662, 0.166, 0.5474], ["Si", 0.333, 0.5006, 0.5478], ["Si", 0.4992, 0.8334, 0.5474], ["Si", 0.5001, 0.3334, 0.5481], ["Si", 0.6649, 0.6658, 0.5484], ["Si", 0.8324, 0.9998, 0.5479], ["Si", 0.6661, 0.1665, 0.5475], ["Si", 0.8332, 0.5004, 0.5482], ["Si", 0.9989, 0.8328, 0.5476], ["Si", 0.9988, 0.3334, 0.5475], ["C", 0.1667, 0.5, 0.534], ["C", 0.3333, 0.8333, 0.534], ["C", 0.1667, 1.0, 0.534], ["C", 0.3333, 0.3333, 0.534], ["C", 0.5, 0.6667, 0.534], ["C", 0.5, 0.1667, 0.534], ["C", 0.6667, 0.5, 0.534], ["C", 0.8333, 0.8333, 0.534], ["C", 0.6667, 1.0, 0.534], ["C", 0.8333, 0.3333, 0.534], ["C", 0.0, 0.6667, 0.534], ["C", 0.0, 0.1667, 0.534], ["Si", 0.1667, 0.5, 0.4923], ["Si", 0.3333, 0.8333, 0.4923], ["Si", 0.1667, 1.0, 0.4923], ["Si", 0.3333, 0.3333, 0.4923], ["Si", 0.5, 0.6667, 0.4923], ["Si", 0.5, 0.1667, 0.4923], ["Si", 0.6667, 0.5, 0.4923], ["Si", 0.8333, 0.8333, 0.4923], ["Si", 0.6667, 1.0, 0.4923], ["Si", 0.8333, 0.3333, 0.4923], ["Si", 0.0, 0.6667, 0.4923], ["Si", 0.0, 0.1667, 0.4923], ["C", 0.1667, 0.6667, 0.4784], ["C", 0.3333, 0.0, 0.4784], ["C", 0.1667, 0.1667, 0.4784], ["C", 0.3333, 0.5, 0.4784], ["C", 0.5, 0.8333, 0.4784], ["C", 0.5, 0.3333, 0.4784], ["C", 0.6667, 0.6667, 0.4784], ["C", 0.8333, 0.0, 0.4784], ["C", 0.6667, 0.1667, 0.4784], ["C", 0.8333, 0.5, 0.4784], ["C", 0.0, 0.8333, 0.4784], ["C", 0.0, 0.3333, 0.4784], ["Si", 0.1667, 0.6667, 0.4369], ["Si", 0.3333, 0.0, 0.4369], ["Si", 0.1667, 0.1667, 0.4369], ["Si", 0.3333, 0.5, 0.4369], ["Si", 0.5, 0.8333, 0.4369], ["Si", 0.5, 0.3333, 0.4369], ["Si", 0.6667, 0.6667, 0.4369], ["Si", 0.8333, 0.0, 0.4369], ["Si", 0.6667, 0.1667, 0.4369], ["Si", 0.8333, 0.5, 0.4369], ["Si", 0.0, 0.8333, 0.4369], ["Si", 0.0, 0.3333, 0.4369], ["C", 1.0, 0.5, 0.4231], ["C", 0.1667, 0.8333, 0.4231], ["C", 0.0, 0.0, 0.4231], ["C", 0.1667, 0.3333, 0.4231], ["C", 0.3333, 0.6667, 0.4231], ["C", 0.3333, 0.1667, 0.4231], ["C", 0.5, 0.5, 0.4231], ["C", 0.6667, 0.8333, 0.4231], ["C", 0.5, 1.0, 0.4231], ["C", 0.6667, 0.3333, 0.4231], ["C", 0.8333, 0.6667, 0.4231], ["C", 0.8333, 0.1667, 0.4231], ["Si", 1.0, 0.5, 0.3815], ["Si", 0.1667, 0.8333, 0.3815], ["Si", 0.0, 0.0, 0.3815], ["Si", 0.1667, 0.3333, 0.3815], ["Si", 0.3333, 0.6667, 0.3815], ["Si", 0.3333, 0.1667, 0.3815], ["Si", 0.5, 0.5, 0.3815], ["Si", 0.6667, 0.8333, 0.3815], ["Si", 0.5, 1.0, 0.3815], ["Si", 0.6667, 0.3333, 0.3815], ["Si", 0.8333, 0.6667, 0.3815], ["Si", 0.8333, 0.1667, 0.3815], ["C", 0.1667, 0.6667, 0.3676], ["C", 0.3333, 0.0, 0.3676], ["C", 0.1667, 0.1667, 0.3676], ["C", 0.3333, 0.5, 0.3676], ["C", 0.5, 0.8333, 0.3676], ["C", 0.5, 0.3333, 0.3676], ["C", 0.6667, 0.6667, 0.3676], ["C", 0.8333, 0.0, 0.3676], ["C", 0.6667, 0.1667, 0.3676], ["C", 0.8333, 0.5, 0.3676], ["C", 0.0, 0.8333, 0.3676], ["C", 0.0, 0.3333, 0.3676], ["H", 0.1667, 0.6667, 0.344], ["H", 0.3333, 0.0, 0.344], ["H", 0.1667, 0.1667, 0.344], ["H", 0.3333, 0.5, 0.344], ["H", 0.5, 0.8333, 0.344], ["H", 0.5, 0.3333, 0.344], ["H", 0.6667, 0.6667, 0.344], ["H", 0.8333, 0.0, 0.344], ["H", 0.6667, 0.1667, 0.344], ["H", 0.8333, 0.5, 0.344], ["H", 0.0, 0.8333, 0.344], ["H", 0.0, 0.3333, 0.344], ["Si", 0.0071, 0.5027, 0.9995], ["Si", 0.1675, 0.8334, 0.9996], ["Si", 0.0026, 0.9995, 0.0007], ["Si", 0.1676, 0.3323, 0.9985], ["Si", 0.334, 0.6702, 0.0001], ["Si", 0.3409, 0.1729, 0.998], ["Si", 0.5037, 0.506, 0.0008], ["Si", 0.667, 0.8355, 0.9994], ["Si", 0.5042, 0.0015, 0.9999], ["Si", 0.6754, 0.3388, 0.9998], ["Si", 0.8347, 0.6697, 0.0003], ["Si", 0.8363, 0.1679, 0.9993], ["C", 0.1691, 0.6693, 0.0144], ["C", 0.3359, 0.0027, 0.0122], ["C", 0.1711, 0.1677, 0.0131], ["C", 0.3336, 0.5012, 0.0128], ["C", 0.5018, 0.8346, 0.0141], ["C", 0.5058, 0.3379, 0.0134], ["C", 0.6692, 0.6708, 0.0141], ["C", 0.8349, 0.0004, 0.0136], ["C", 0.6701, 0.1696, 0.0133], ["C", 0.8395, 0.5042, 0.0134], ["C", 0.0021, 0.834, 0.0141], ["C", 0.0026, 0.3345, 0.0136], ["Si", 0.167, 0.6671, 0.0555], ["Si", 0.3336, 0.0006, 0.0547], ["Si", 0.1677, 0.167, 0.0549], ["Si", 0.3328, 0.4999, 0.0549], ["Si", 0.5003, 0.8335, 0.0554], ["Si", 0.5008, 0.3338, 0.0551], ["Si", 0.6671, 0.6676, 0.0555], ["Si", 0.8334, 1.0, 0.0552], ["Si", 0.6674, 0.1672, 0.0551], ["Si", 0.8345, 0.5006, 0.0552], ["Si", 0.0004, 0.8334, 0.0555], ["Si", 0.0005, 0.3335, 0.055], ["C", 0.1667, 0.5, 0.0691], ["C", 0.3333, 0.8333, 0.0691], ["C", 0.1667, 1.0, 0.0691], ["C", 0.3333, 0.3333, 0.0691], ["C", 0.5, 0.6667, 0.0691], ["C", 0.5, 0.1667, 0.0691], ["C", 0.6667, 0.5, 0.0691], ["C", 0.8333, 0.8333, 0.0691], ["C", 0.6667, 1.0, 0.0691], ["C", 0.8333, 0.3333, 0.0691], ["C", 0.0, 0.6667, 0.0691], ["C", 0.0, 0.1667, 0.0691], ["Si", 0.1667, 0.5, 0.1108], ["Si", 0.3333, 0.8333, 0.1108], ["Si", 0.1667, 1.0, 0.1108], ["Si", 0.3333, 0.3333, 0.1108], ["Si", 0.5, 0.6667, 0.1108], ["Si", 0.5, 0.1667, 0.1108], ["Si", 0.6667, 0.5, 0.1108], ["Si", 0.8333, 0.8333, 0.1108], ["Si", 0.6667, 1.0, 0.1108], ["Si", 0.8333, 0.3333, 0.1108], ["Si", 0.0, 0.6667, 0.1108], ["Si", 0.0, 0.1667, 0.1108], ["C", 0.1667, 0.6667, 0.1247], ["C", 0.3333, 0.0, 0.1247], ["C", 0.1667, 0.1667, 0.1247], ["C", 0.3333, 0.5, 0.1247], ["C", 0.5, 0.8333, 0.1247], ["C", 0.5, 0.3333, 0.1247], ["C", 0.6667, 0.6667, 0.1247], ["C", 0.8333, 0.0, 0.1247], ["C", 0.6667, 0.1667, 0.1247], ["C", 0.8333, 0.5, 0.1247], ["C", 0.0, 0.8333, 0.1247], ["C", 0.0, 0.3333, 0.1247], ["Si", 0.1667, 0.6667, 0.1663], ["Si", 0.3333, 0.0, 0.1663], ["Si", 0.1667, 0.1667, 0.1663], ["Si", 0.3333, 0.5, 0.1663], ["Si", 0.5, 0.8333, 0.1663], ["Si", 0.5, 0.3333, 0.1663], ["Si", 0.6667, 0.6667, 0.1663], ["Si", 0.8333, 0.0, 0.1663], ["Si", 0.6667, 0.1667, 0.1663], ["Si", 0.8333, 0.5, 0.1663], ["Si", 0.0, 0.8333, 0.1663], ["Si", 0.0, 0.3333, 0.1663], ["C", 1.0, 0.5, 0.18], ["C", 0.1667, 0.8333, 0.18], ["C", 0.0, 0.0, 0.18], ["C", 0.1667, 0.3333, 0.18], ["C", 0.3333, 0.6667, 0.18], ["C", 0.3333, 0.1667, 0.18], ["C", 0.5, 0.5, 0.18], ["C", 0.6667, 0.8333, 0.18], ["C", 0.5, 1.0, 0.18], ["C", 0.6667, 0.3333, 0.18], ["C", 0.8333, 0.6667, 0.18], ["C", 0.8333, 0.1667, 0.18], ["Si", 1.0, 0.5, 0.2217], ["Si", 0.1667, 0.8333, 0.2217], ["Si", 0.0, 0.0, 0.2217], ["Si", 0.1667, 0.3333, 0.2217], ["Si", 0.3333, 0.6667, 0.2217], ["Si", 0.3333, 0.1667, 0.2217], ["Si", 0.5, 0.5, 0.2217], ["Si", 0.6667, 0.8333, 0.2217], ["Si", 0.5, 1.0, 0.2217], ["Si", 0.6667, 0.3333, 0.2217], ["Si", 0.8333, 0.6667, 0.2217], ["Si", 0.8333, 0.1667, 0.2217], ["C", 0.1667, 0.6667, 0.2355], ["C", 0.3333, 0.0, 0.2355], ["C", 0.1667, 0.1667, 0.2355], ["C", 0.3333, 0.5, 0.2355], ["C", 0.5, 0.8333, 0.2355], ["C", 0.5, 0.3333, 0.2355], ["C", 0.6667, 0.6667, 0.2355], ["C", 0.8333, 0.0, 0.2355], ["C", 0.6667, 0.1667, 0.2355], ["C", 0.8333, 0.5, 0.2355], ["C", 0.0, 0.8333, 0.2355], ["C", 0.0, 0.3333, 0.2355], ["H", 0.1667, 0.6667, 0.2591], ["H", 0.3333, 0.0, 0.2591], ["H", 0.1667, 0.1667, 0.2591], ["H", 0.3333, 0.5, 0.2591], ["H", 0.5, 0.8333, 0.2591], ["H", 0.5, 0.3333, 0.2591], ["H", 0.6667, 0.6667, 0.2591], ["H", 0.8333, 0.0, 0.2591], ["H", 0.6667, 0.1667, 0.2591], ["H", 0.8333, 0.5, 0.2591], ["H", 0.0, 0.8333, 0.2591], ["H", 0.0, 0.3333, 0.2591], ["O", 0.6475, 0.0169, 0.9061], ["Ga", 0.3802, 0.6104, 0.8873], ["O", 0.5219, 0.7023, 0.9169], ["O", 0.6037, 0.2743, 0.6912], ["Ta", 0.5275, 0.8806, 0.9329], ["O", 0.6852, 0.3536, 0.9633], ["O", 0.1581, 0.3161, 0.9628], ["Ga", 0.6552, 0.7294, 0.7197], ["O", 0.6345, 0.8353, 0.6391], ["O", 0.2926, 0.0233, 0.6965], ["O", 0.4056, 0.6964, 0.7892], ["O", 0.1171, 0.6234, 0.6999], ["Ga", 0.0425, 0.2599, 0.7644], ["O", 0.2044, 0.5517, 0.9068], ["Ta", 0.4736, 0.404, 0.8479], ["O", 0.4878, 0.7099, 0.6996], ["O", 0.4548, 0.2205, 0.8503], ["Ga", 0.3847, 0.041, 0.8358], ["O", 0.6413, 0.7321, 0.8159], ["O", 0.0138, 0.5063, 0.6391], ["O", 0.6474, 0.4885, 0.9198], ["O", 0.0014, 0.9937, 0.9642], ["Ga", 0.7193, 0.9998, 0.7674], ["Ta", 0.1713, 0.656, 0.9347], ["O", 0.3516, 0.0724, 0.7936], ["O", 0.425, 0.4391, 0.8099], ["O", 0.3699, 0.4379, 0.8758], ["Ga", 0.1656, 0.5742, 0.664], ["O", 0.6862, 0.3231, 0.6389], ["O", 0.2376, 0.4657, 0.6827], ["O", 0.9542, 0.5797, 0.7501], ["Ga", 0.7848, 0.7213, 0.8372], ["O", 0.2269, 0.8976, 0.853], ["O", 0.8651, 0.1488, 0.749], ["O", 0.3368, 0.8382, 0.6824], ["O", 0.7802, 0.8545, 0.6907], ["Ta", 0.3685, 0.8424, 0.7851], ["O", 0.171, 0.1951, 0.7566], ["O", 0.9497, 0.7908, 0.8616], ["O", 0.408, 0.3752, 0.6995], ["O", 0.1611, 0.8497, 0.6384], ["Ga", 0.9989, 0.1585, 0.9474], ["O", 0.7481, 0.007, 0.808], ["O", 0.4413, 0.5325, 0.7461], ["O", 0.7922, 0.3685, 0.8049], ["O", 0.7943, 0.9152, 0.855], ["O", 0.6513, 0.8261, 0.963], ["Ga", 0.8173, 0.4742, 0.9283], ["Ga", 0.8248, 0.5171, 0.7804], ["O", 0.6717, 0.3402, 0.7518], ["Ga", 0.8204, 0.1844, 0.8954], ["O", 0.8239, 0.1735, 0.6388], ["Ga", 0.3069, 0.516, 0.7205], ["Ta", 0.5358, 0.6048, 0.7835], ["O", 0.1535, 0.3197, 0.6364], ["O", 0.4533, 0.4598, 0.6398], ["O", 0.0242, 0.5124, 0.9636], ["Ta", 0.7377, 0.229, 0.67], ["Ta", 0.5127, 0.8461, 0.6699], ["O", 0.517, 0.9947, 0.9643], ["Ga", 0.3203, 0.9963, 0.6576], ["Ga", 0.6011, 0.8659, 0.8372], ["O", 0.0183, 0.8038, 0.6934], ["Ta", 0.9386, 0.0912, 0.8284], ["O", 0.5455, 0.0125, 0.7646], ["Ga", 0.227, 0.1314, 0.7218], ["Ga", 0.52, 0.3554, 0.9472], ["O", 0.3237, 0.1649, 0.6399], ["Ga", 0.6624, 0.6696, 0.9367], ["Ta", 0.5755, 0.3812, 0.7193], ["O", 0.2962, 0.7996, 0.7447], ["O", 0.8276, 0.6819, 0.64], ["O", 0.6756, 0.5596, 0.776], ["O", 0.0202, 0.0098, 0.8027], ["O", 0.4115, 0.213, 0.7404], ["O", 0.1108, 0.9657, 0.9114], ["O", 0.8426, 0.1617, 0.9638], ["O", 0.9879, 0.9889, 0.6388], ["O", 0.1504, 0.8198, 0.9636], ["Ga", 0.1714, 0.0466, 0.7789], ["O", 0.5155, 0.5147, 0.9645], ["O", 0.9033, 0.6822, 0.8108], ["Ta", 0.1928, 0.8281, 0.7146], ["O", 0.0691, 0.1017, 0.8583], ["O", 0.3254, 0.6813, 0.9642], ["O", 0.3651, 0.1942, 0.9621], ["O", 0.3424, 0.8287, 0.9186], ["O", 0.8306, 0.68, 0.9641], ["O", 0.4469, 0.7397, 0.8582], ["Ta", 0.0689, 0.7314, 0.8367], ["Ta", 0.9673, 0.9547, 0.8884], ["O", 0.6907, 0.5806, 0.7128], ["O", 0.1491, 0.9451, 0.7435], ["O", 0.8281, 0.8083, 0.9158], ["O", 0.1476, 0.1602, 0.6882], ["O", 0.66, 0.8069, 0.756], ["O", 0.1279, 0.4299, 0.7409], ["O", 0.4815, 0.9496, 0.8213], ["O", 0.9466, 0.1174, 0.9087], ["O", 0.3365, 0.6822, 0.6397], ["O", 0.6634, 0.5396, 0.8531], ["Ga", 0.9974, 0.8249, 0.9411], ["O", 0.1822, 0.7744, 0.8008], ["Ta", 0.9095, 0.8372, 0.667], ["Ta", 0.2843, 0.3191, 0.6653], ["Ga", 0.9885, 0.4709, 0.7253], ["O", 0.641, 0.0306, 0.6852], ["O", 0.8304, 0.3491, 0.9049], ["O", 0.8731, 0.211, 0.8546], ["O", 0.9941, 0.6541, 0.9207], ["Ga", 0.5208, 0.1719, 0.7671], ["O", 0.0201, 0.2776, 0.806], ["Ga", 0.9219, 0.3677, 0.8296], ["O", 0.4841, 0.9996, 0.6386], ["O", 0.0428, 0.5504, 0.8454], ["O", 0.8866, 0.3436, 0.6948]]}, "structure_after_r2scan": {"lattice_angstrom": [[9.228, 5.328, 0.0], [-9.228, 5.328, 0.0], [0.0, 0.0, 45.438]], "sites_fractional": [["Si", 0.0042, 0.5023, 0.6047], ["Si", 0.1619, 0.8343, 0.6025], ["Si", 0.9975, 0.9991, 0.6021], ["Si", 0.1613, 0.3304, 0.6013], ["Si", 0.3336, 0.6676, 0.6025], ["Si", 0.3322, 0.1669, 0.6025], ["Si", 0.4913, 0.492, 0.6048], ["Si", 0.6613, 0.8332, 0.6031], ["Si", 0.4959, 0.9995, 0.6018], ["Si", 0.669, 0.3308, 0.6039], ["Si", 0.8297, 0.6663, 0.6037], ["Si", 0.8305, 0.1662, 0.6031], ["C", 0.167, 0.6689, 0.5897], ["C", 0.3302, 0.0003, 0.5889], ["C", 0.1652, 0.1651, 0.5887], ["C", 0.3302, 0.4989, 0.5893], ["C", 0.4977, 0.8338, 0.5886], ["C", 0.5011, 0.3321, 0.5901], ["C", 0.6603, 0.6631, 0.5911], ["C", 0.8306, 0.9991, 0.5897], ["C", 0.6641, 0.1643, 0.5888], ["C", 0.8345, 0.5011, 0.591], ["C", 0.9952, 0.8314, 0.5888], ["C", 0.9965, 0.333, 0.5892], ["Si", 0.1665, 0.6669, 0.5479], ["Si", 0.3328, 0.0002, 0.5474], ["Si", 0.1665, 0.166, 0.5474], ["Si", 0.333, 0.5, 0.5478], ["Si", 0.4996, 0.8334, 0.5474], ["Si", 0.5005, 0.3332, 0.5481], ["Si", 0.6651, 0.6655, 0.5484], ["Si", 0.8326, 0.9998, 0.5478], ["Si", 0.6662, 0.1662, 0.5476], ["Si", 0.8339, 0.5003, 0.5485], ["Si", 0.9989, 0.8326, 0.5475], ["Si", 0.9991, 0.3334, 0.5478], ["C", 0.1667, 0.5, 0.534], ["C", 0.3333, 0.8333, 0.534], ["C", 0.1667, 1.0, 0.534], ["C", 0.3333, 0.3333, 0.534], ["C", 0.5, 0.6667, 0.534], ["C", 0.5, 0.1667, 0.534], ["C", 0.6667, 0.5, 0.534], ["C", 0.8333, 0.8333, 0.534], ["C", 0.6667, 1.0, 0.534], ["C", 0.8333, 0.3333, 0.534], ["C", 0.0, 0.6667, 0.534], ["C", 0.0, 0.1667, 0.534], ["Si", 0.1667, 0.5, 0.4923], ["Si", 0.3333, 0.8333, 0.4923], ["Si", 0.1667, 1.0, 0.4923], ["Si", 0.3333, 0.3333, 0.4923], ["Si", 0.5, 0.6667, 0.4923], ["Si", 0.5, 0.1667, 0.4923], ["Si", 0.6667, 0.5, 0.4923], ["Si", 0.8333, 0.8333, 0.4923], ["Si", 0.6667, 1.0, 0.4923], ["Si", 0.8333, 0.3333, 0.4923], ["Si", 0.0, 0.6667, 0.4923], ["Si", 0.0, 0.1667, 0.4923], ["C", 0.1667, 0.6667, 0.4784], ["C", 0.3333, 0.0, 0.4784], ["C", 0.1667, 0.1667, 0.4784], ["C", 0.3333, 0.5, 0.4784], ["C", 0.5, 0.8333, 0.4784], ["C", 0.5, 0.3333, 0.4784], ["C", 0.6667, 0.6667, 0.4784], ["C", 0.8333, 0.0, 0.4784], ["C", 0.6667, 0.1667, 0.4784], ["C", 0.8333, 0.5, 0.4784], ["C", 0.0, 0.8333, 0.4784], ["C", 0.0, 0.3333, 0.4784], ["Si", 0.1667, 0.6667, 0.4369], ["Si", 0.3333, 0.0, 0.4369], ["Si", 0.1667, 0.1667, 0.4369], ["Si", 0.3333, 0.5, 0.4369], ["Si", 0.5, 0.8333, 0.4369], ["Si", 0.5, 0.3333, 0.4369], ["Si", 0.6667, 0.6667, 0.4369], ["Si", 0.8333, 0.0, 0.4369], ["Si", 0.6667, 0.1667, 0.4369], ["Si", 0.8333, 0.5, 0.4369], ["Si", 0.0, 0.8333, 0.4369], ["Si", 0.0, 0.3333, 0.4369], ["C", 1.0, 0.5, 0.4231], ["C", 0.1667, 0.8333, 0.4231], ["C", 0.0, 0.0, 0.4231], ["C", 0.1667, 0.3333, 0.4231], ["C", 0.3333, 0.6667, 0.4231], ["C", 0.3333, 0.1667, 0.4231], ["C", 0.5, 0.5, 0.4231], ["C", 0.6667, 0.8333, 0.4231], ["C", 0.5, 1.0, 0.4231], ["C", 0.6667, 0.3333, 0.4231], ["C", 0.8333, 0.6667, 0.4231], ["C", 0.8333, 0.1667, 0.4231], ["Si", 1.0, 0.5, 0.3815], ["Si", 0.1667, 0.8333, 0.3815], ["Si", 0.0, 0.0, 0.3815], ["Si", 0.1667, 0.3333, 0.3815], ["Si", 0.3333, 0.6667, 0.3815], ["Si", 0.3333, 0.1667, 0.3815], ["Si", 0.5, 0.5, 0.3815], ["Si", 0.6667, 0.8333, 0.3815], ["Si", 0.5, 1.0, 0.3815], ["Si", 0.6667, 0.3333, 0.3815], ["Si", 0.8333, 0.6667, 0.3815], ["Si", 0.8333, 0.1667, 0.3815], ["C", 0.1667, 0.6667, 0.3676], ["C", 0.3333, 0.0, 0.3676], ["C", 0.1667, 0.1667, 0.3676], ["C", 0.3333, 0.5, 0.3676], ["C", 0.5, 0.8333, 0.3676], ["C", 0.5, 0.3333, 0.3676], ["C", 0.6667, 0.6667, 0.3676], ["C", 0.8333, 0.0, 0.3676], ["C", 0.6667, 0.1667, 0.3676], ["C", 0.8333, 0.5, 0.3676], ["C", 0.0, 0.8333, 0.3676], ["C", 0.0, 0.3333, 0.3676], ["H", 0.1667, 0.6667, 0.344], ["H", 0.3333, 0.0, 0.344], ["H", 0.1667, 0.1667, 0.344], ["H", 0.3333, 0.5, 0.344], ["H", 0.5, 0.8333, 0.344], ["H", 0.5, 0.3333, 0.344], ["H", 0.6667, 0.6667, 0.344], ["H", 0.8333, 0.0, 0.344], ["H", 0.6667, 0.1667, 0.344], ["H", 0.8333, 0.5, 0.344], ["H", 0.0, 0.8333, 0.344], ["H", 0.0, 0.3333, 0.344], ["Si", 0.0065, 0.5005, 0.0003], ["Si", 0.1661, 0.8311, 1.0], ["Si", 0.0017, 0.9975, 0.0009], ["Si", 0.1665, 0.3303, 0.9988], ["Si", 0.3332, 0.6689, 0.0005], ["Si", 0.3392, 0.1704, 0.9984], ["Si", 0.5023, 0.5034, 0.0012], ["Si", 0.6655, 0.8332, 0.9998], ["Si", 0.5032, 0.9998, 0.0002], ["Si", 0.6743, 0.3366, 0.0001], ["Si", 0.8331, 0.6679, 0.0008], ["Si", 0.8359, 0.1662, 0.9994], ["C", 0.1685, 0.6678, 0.0147], ["C", 0.3348, 0.0006, 0.0123], ["C", 0.17, 0.1659, 0.0133], ["C", 0.3328, 0.4998, 0.0128], ["C", 0.5009, 0.8333, 0.0144], ["C", 0.5047, 0.3358, 0.0136], ["C", 0.6677, 0.6686, 0.0144], ["C", 0.8341, 0.9986, 0.0136], ["C", 0.6694, 0.1678, 0.0132], ["C", 0.8386, 0.5026, 0.0134], ["C", 0.0011, 0.8323, 0.0142], ["C", 0.0017, 0.3326, 0.0139], ["Si", 0.1669, 0.6669, 0.0556], ["Si", 0.3333, 0.0001, 0.0547], ["Si", 0.1674, 0.1666, 0.055], ["Si", 0.3325, 0.4996, 0.055], ["Si", 0.5001, 0.8331, 0.0555], ["Si", 0.5007, 0.3334, 0.0552], ["Si", 0.6668, 0.6673, 0.0556], ["Si", 0.8332, 0.9996, 0.0552], ["Si", 0.6673, 0.167, 0.0551], ["Si", 0.8344, 0.5004, 0.0552], ["Si", 0.0002, 0.8331, 0.0556], ["Si", 0.0003, 0.333, 0.0551], ["C", 0.1667, 0.5, 0.0691], ["C", 0.3333, 0.8333, 0.0691], ["C", 0.1667, 1.0, 0.0691], ["C", 0.3333, 0.3333, 0.0691], ["C", 0.5, 0.6667, 0.0691], ["C", 0.5, 0.1667, 0.0691], ["C", 0.6667, 0.5, 0.0691], ["C", 0.8333, 0.8333, 0.0691], ["C", 0.6667, 1.0, 0.0691], ["C", 0.8333, 0.3333, 0.0691], ["C", 0.0, 0.6667, 0.0691], ["C", 0.0, 0.1667, 0.0691], ["Si", 0.1667, 0.5, 0.1108], ["Si", 0.3333, 0.8333, 0.1108], ["Si", 0.1667, 1.0, 0.1108], ["Si", 0.3333, 0.3333, 0.1108], ["Si", 0.5, 0.6667, 0.1108], ["Si", 0.5, 0.1667, 0.1108], ["Si", 0.6667, 0.5, 0.1108], ["Si", 0.8333, 0.8333, 0.1108], ["Si", 0.6667, 1.0, 0.1108], ["Si", 0.8333, 0.3333, 0.1108], ["Si", 0.0, 0.6667, 0.1108], ["Si", 0.0, 0.1667, 0.1108], ["C", 0.1667, 0.6667, 0.1247], ["C", 0.3333, 0.0, 0.1247], ["C", 0.1667, 0.1667, 0.1247], ["C", 0.3333, 0.5, 0.1247], ["C", 0.5, 0.8333, 0.1247], ["C", 0.5, 0.3333, 0.1247], ["C", 0.6667, 0.6667, 0.1247], ["C", 0.8333, 0.0, 0.1247], ["C", 0.6667, 0.1667, 0.1247], ["C", 0.8333, 0.5, 0.1247], ["C", 0.0, 0.8333, 0.1247], ["C", 0.0, 0.3333, 0.1247], ["Si", 0.1667, 0.6667, 0.1663], ["Si", 0.3333, 0.0, 0.1663], ["Si", 0.1667, 0.1667, 0.1663], ["Si", 0.3333, 0.5, 0.1663], ["Si", 0.5, 0.8333, 0.1663], ["Si", 0.5, 0.3333, 0.1663], ["Si", 0.6667, 0.6667, 0.1663], ["Si", 0.8333, 0.0, 0.1663], ["Si", 0.6667, 0.1667, 0.1663], ["Si", 0.8333, 0.5, 0.1663], ["Si", 0.0, 0.8333, 0.1663], ["Si", 0.0, 0.3333, 0.1663], ["C", 1.0, 0.5, 0.18], ["C", 0.1667, 0.8333, 0.18], ["C", 0.0, 0.0, 0.18], ["C", 0.1667, 0.3333, 0.18], ["C", 0.3333, 0.6667, 0.18], ["C", 0.3333, 0.1667, 0.18], ["C", 0.5, 0.5, 0.18], ["C", 0.6667, 0.8333, 0.18], ["C", 0.5, 1.0, 0.18], ["C", 0.6667, 0.3333, 0.18], ["C", 0.8333, 0.6667, 0.18], ["C", 0.8333, 0.1667, 0.18], ["Si", 1.0, 0.5, 0.2217], ["Si", 0.1667, 0.8333, 0.2217], ["Si", 0.0, 0.0, 0.2217], ["Si", 0.1667, 0.3333, 0.2217], ["Si", 0.3333, 0.6667, 0.2217], ["Si", 0.3333, 0.1667, 0.2217], ["Si", 0.5, 0.5, 0.2217], ["Si", 0.6667, 0.8333, 0.2217], ["Si", 0.5, 1.0, 0.2217], ["Si", 0.6667, 0.3333, 0.2217], ["Si", 0.8333, 0.6667, 0.2217], ["Si", 0.8333, 0.1667, 0.2217], ["C", 0.1667, 0.6667, 0.2355], ["C", 0.3333, 0.0, 0.2355], ["C", 0.1667, 0.1667, 0.2355], ["C", 0.3333, 0.5, 0.2355], ["C", 0.5, 0.8333, 0.2355], ["C", 0.5, 0.3333, 0.2355], ["C", 0.6667, 0.6667, 0.2355], ["C", 0.8333, 0.0, 0.2355], ["C", 0.6667, 0.1667, 0.2355], ["C", 0.8333, 0.5, 0.2355], ["C", 0.0, 0.8333, 0.2355], ["C", 0.0, 0.3333, 0.2355], ["H", 0.1667, 0.6667, 0.2591], ["H", 0.3333, 0.0, 0.2591], ["H", 0.1667, 0.1667, 0.2591], ["H", 0.3333, 0.5, 0.2591], ["H", 0.5, 0.8333, 0.2591], ["H", 0.5, 0.3333, 0.2591], ["H", 0.6667, 0.6667, 0.2591], ["H", 0.8333, 0.0, 0.2591], ["H", 0.6667, 0.1667, 0.2591], ["H", 0.8333, 0.5, 0.2591], ["H", 0.0, 0.8333, 0.2591], ["H", 0.0, 0.3333, 0.2591], ["O", 0.6429, 0.0071, 0.907], ["Ga", 0.3734, 0.5946, 0.889], ["O", 0.5138, 0.6917, 0.9181], ["O", 0.6078, 0.2786, 0.6922], ["Ta", 0.5197, 0.8717, 0.9338], ["O", 0.6825, 0.35, 0.9634], ["O", 0.1573, 0.3136, 0.9631], ["Ga", 0.6738, 0.7362, 0.7196], ["O", 0.6435, 0.8378, 0.6391], ["O", 0.3052, 0.0085, 0.6972], ["O", 0.4132, 0.6919, 0.7918], ["O", 0.1097, 0.605, 0.7021], ["Ga", 0.0315, 0.2334, 0.7657], ["O", 0.1981, 0.5402, 0.908], ["Ta", 0.4593, 0.3848, 0.8492], ["O", 0.5172, 0.7197, 0.6978], ["O", 0.4339, 0.1996, 0.8511], ["Ga", 0.3734, 0.0222, 0.8372], ["O", 0.6462, 0.7165, 0.8181], ["O", 0.0255, 0.5094, 0.6402], ["O", 0.6424, 0.4811, 0.9199], ["O", 0.0008, 0.99, 0.9643], ["Ga", 0.7109, 0.9825, 0.7689], ["Ta", 0.1659, 0.6481, 0.9353], ["O", 0.3405, 0.0506, 0.794], ["O", 0.4182, 0.4311, 0.8115], ["O", 0.363, 0.421, 0.8784], ["Ga", 0.1784, 0.5808, 0.6656], ["O", 0.6829, 0.3193, 0.6393], ["O", 0.2432, 0.462, 0.6834], ["O", 0.9482, 0.5523, 0.752], ["Ga", 0.7771, 0.6807, 0.8365], ["O", 0.2196, 0.8767, 0.8552], ["O", 0.855, 0.1282, 0.7498], ["O", 0.3231, 0.8054, 0.6813], ["O", 0.8084, 0.8584, 0.6919], ["Ta", 0.3651, 0.8299, 0.787], ["O", 0.1611, 0.1721, 0.7564], ["O", 0.9376, 0.7739, 0.8609], ["O", 0.4028, 0.3714, 0.7016], ["O", 0.1575, 0.8515, 0.6385], ["Ga", 0.9993, 0.1551, 0.9479], ["O", 0.7371, 0.9872, 0.8092], ["O", 0.4312, 0.5171, 0.7488], ["O", 0.7825, 0.3459, 0.8068], ["O", 0.788, 0.9186, 0.8582], ["O", 0.6469, 0.8202, 0.9633], ["Ga", 0.8096, 0.4636, 0.9277], ["Ga", 0.8148, 0.4902, 0.7812], ["O", 0.6625, 0.3232, 0.7535], ["Ga", 0.8161, 0.1717, 0.896], ["O", 0.8228, 0.1693, 0.6391], ["Ga", 0.2912, 0.4612, 0.7223], ["Ta", 0.5345, 0.5934, 0.7847], ["O", 0.1573, 0.3158, 0.6371], ["O", 0.4562, 0.4562, 0.6401], ["O", 0.0261, 0.508, 0.9644], ["Ta", 0.7339, 0.2223, 0.67], ["Ta", 0.5142, 0.838, 0.6688], ["O", 0.5153, 0.9915, 0.9645], ["Ga", 0.3202, 0.9923, 0.6575], ["Ga", 0.5987, 0.8485, 0.8392], ["O", 0.029, 0.7947, 0.6926], ["Ta", 0.9299, 0.0734, 0.8297], ["O", 0.5396, 0.9983, 0.7663], ["Ga", 0.2247, 0.11, 0.7219], ["Ga", 0.516, 0.3492, 0.9477], ["O", 0.3273, 0.1632, 0.6399], ["Ga", 0.6566, 0.6626, 0.9379], ["Ta", 0.5742, 0.3758, 0.7213], ["O", 0.2948, 0.7861, 0.7464], ["O", 0.8319, 0.6823, 0.6402], ["O", 0.6707, 0.5421, 0.7776], ["O", 0.0083, 0.9905, 0.8026], ["O", 0.4065, 0.2018, 0.7408], ["O", 0.1016, 0.9497, 0.9113], ["O", 0.8436, 0.1599, 0.9638], ["O", 0.9936, 0.9937, 0.6383], ["O", 0.1465, 0.8134, 0.9638], ["Ga", 0.1579, 0.0218, 0.779], ["O", 0.5138, 0.5092, 0.9649], ["O", 0.9001, 0.6533, 0.8111], ["Ta", 0.1956, 0.8102, 0.7148], ["O", 0.0644, 0.084, 0.8582], ["O", 0.3259, 0.6818, 0.9644], ["O", 0.3615, 0.1894, 0.9624], ["O", 0.336, 0.8205, 0.9186], ["O", 0.8268, 0.6788, 0.9645], ["O", 0.4415, 0.7145, 0.8583], ["Ta", 0.0645, 0.7122, 0.8381], ["Ta", 0.9561, 0.9403, 0.8889], ["O", 0.69, 0.5743, 0.7155], ["O", 0.1456, 0.9271, 0.7431], ["O", 0.8182, 0.7974, 0.9157], ["O", 0.1585, 0.1479, 0.6875], ["O", 0.6605, 0.7928, 0.757], ["O", 0.1167, 0.3991, 0.7415], ["O", 0.4735, 0.9344, 0.8236], ["O", 0.9453, 0.108, 0.9092], ["O", 0.3458, 0.6771, 0.6391], ["O", 0.6525, 0.508, 0.854], ["Ga", 0.9936, 0.8181, 0.942], ["O", 0.1776, 0.7574, 0.8024], ["Ta", 0.9292, 0.841, 0.666], ["Ta", 0.29, 0.3149, 0.6646], ["Ga", 0.9836, 0.4491, 0.7261], ["O", 0.6319, 0.0253, 0.6851], ["O", 0.8262, 0.3375, 0.9051], ["O", 0.8734, 0.2003, 0.8556], ["O", 0.9864, 0.6435, 0.9214], ["Ga", 0.5085, 0.1531, 0.7675], ["O", 0.0131, 0.2598, 0.8066], ["Ga", 0.9192, 0.3525, 0.8302], ["O", 0.4803, 0.9945, 0.6385], ["O", 0.0414, 0.5331, 0.8469], ["O", 0.8825, 0.3257, 0.6953]]}, "definitions": "The barrier for holes is the channel's valence edge less the insulator's, and that for electrons is the insulator's conduction edge less the channel's. By our own rule, the glass's valence edge passes over one filled level for every 20 anions, which in oxides usually puts it 0.2 to 0.7 eV under the highest, and with nitrogen can put it further. Its conduction edge passes over up to as many empty levels that are spread over fewer than ten atoms.", "run_times": ["r²SCAN and HSE06 on the channel's crystal (8 atoms): 8 s on 16 vCPUs (Intel Xeon).", "melt, quench and vibrations of the glass with PET-MAD, 6 runs (110 atoms): 1,133 to 1,298 s each on 4 vCPUs (Intel Xeon).", "r²SCAN relaxation of the glass in the DFT code, 6 runs (110 atoms): 248 to 396 s each on 16 vCPUs (AMD EPYC, Intel Xeon).", "levels of the glass in the DFT code, once with HSE06 and twice with dielectric-dependent PBE0, 6 runs (110 atoms): 344 to 570 s each on 16 vCPUs (AMD EPYC).", "melt and quench of the insulator on the channel with PET-MAD, 10 runs (284 atoms): 977 to 1,609 s each on 16 vCPUs (AMD EPYC, Intel Xeon).", "r²SCAN relaxation of the stack in the DFT code, 10 runs (380 atoms): 268 to 787 s each on 16 vCPUs (Intel Xeon)."]}